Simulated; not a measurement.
{"formula": "LaOs4P12", "space_group": "Im-3", "property": "Mössbauer parameters", "of": {"nucleus": "189Os"}, "method": {"name": "r²SCAN", "program": "dft", "known_error": "These runs use's own PAW data, which differ from the ground state's."}, "notes": ["The parameters are for atoms at rest. Velocities are for the γ ray of 36.2 keV. The coupling is eQVzz, for the ground level's tabulated quadrupole moment Q of +860 mb (Stone, IAEA, INDC(NDS)-0833, 2021).", "The isomer shift is against a source of ¹⁸⁹Ir, from the density at the nucleus by a straight line that is fitted to the measured shifts of 5 sites. So few sites, none of them in an alloy, make the known error itself unsure, and three of them are complex ions, which we calculated in salts of our own choice. We haven't compared this nucleus's calculated couplings with measured ones.", "Spin–orbit coupling is left out, which can move the gradients at and beside Os. In our tests it moved some heavy elements' by next to nothing, and Bi's in Bi₂Se₃ by over half."], "structure": {"cell": {"a": 8.111}, "sites": [["La", "2a", 0, 0, 0], ["Os", "8c", 0.25, 0.25, 0.25], ["P", "24g", 0, 0.1437, 0.3574]], "relaxed_in": "r²SCAN", "starting_structure": "a calculated one from the Materials Project"}, "values": {"sites": {"Os": {"isomer_shift_mm_per_s": 0.01, "quadrupole_coupling_mm_per_s": 12.52, "Vzz_1e21_V_per_m2": 17.6, "asymmetry": 0, "Vzz_axis": "along ⟨111⟩"}}}, "ground_state": {"method": "r²SCAN", "program": "dft", "energy_above_hull_meV_per_atom": 0, "magnetic_order": "none"}, "notes_on_the_results": {"notes": ["By Löwdin's projections in the DFT code, Os's d orbitals hold 7.20 electrons, and dxy + dx²−y² − (dxz + dyz)/2 − dz² is −0.03, with z along the axis of Vzz. These counts move charge from anions to cations, so they compare only between sites with like neighbours, and to about 0.03 electron. A positive imbalance makes Vzz more positive, but uneven p orbitals, which aren't counted, often outweigh it.", "The remaining notes are on the crystal's structure and ground state.", "The ground state's Fermi level lies about 1.2 eV below a gap of about 0.3 eV, with 1 hole between them for every 17 atoms."]}, "run_times": {"this_property": ["r²SCAN single point with electric field gradients (17 atoms, 9×9×9 k-mesh): 59 s on 4 vCPUs (Intel Xeon).", "r²SCAN single point with electric field gradients on a coarser k-mesh as a check (17 atoms, 7×7×7 k-mesh): 10 s on 4 vCPUs (AMD EPYC).", "r²SCAN single point (17 atoms, 7×7×7 k-mesh): 19 s on 4 vCPUs (AMD EPYC).", "Together these used 5.9 vCPU-minutes."]}}